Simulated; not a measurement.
{"formula": "CdAl2Br6Cl2", "space_group": "P-3", "property": "refractive index and optical absorption", "method": {"name": "r²SCAN+rVV10 by independent particles, moved to HSE06's gap, without excitons, local fields, phonons or spin–orbit coupling", "program": "dft", "known_error": "In our tests on 54 crystals with direct gaps over 1.2 eV, it missed the refractive index measured below the gap by 3% on average, while Abbe numbers were about a quarter too high, and absorption near the edge was often only half the measured."}, "notes": ["Local fields would lower the index and the absorption most for light polarised perpendicular to its layers. In our tests on four layered semiconductors, that index less the one within the layers was 0.2 to 0.6 too high, so a large birefringence may be half the real one, and a small one many times too small or of the wrong sign.", "The onsets rest on HSE06's gap, which is too narrow in such halides, and leave out excitons, which lower a real edge and so take back part of that error. In our tests on five, that gap lay from 1.5 eV under the measured edge of absorption to 0.3 above it.", "The remaining notes are on the crystal's structure and ground state.", "The gap of a halide in r²SCAN+rVV10 is typically 25 to 35% too narrow, by our tests."], "caution": "Some of these results are doubtful; see the notes after them.", "values": {"refractive_index_at_long_wavelengths": 1.78, "electronic_permittivity": 3.18, "refractive_index_at_589_nm": 1.82, "refractive_index_at_589_nm_by_polarisation": {"across c": 1.83, "along c": 1.8}, "birefringence_at_long_wavelengths": 0.027, "birefringence_at_589_nm": 0.03, "abbe_number": 29, "onset_of_direct_absorption_at_1_per_μm_eV": 4.61, "onset_above_band_gap_eV": 0.25, "onset_of_direct_absorption_at_10_per_μm_eV": 4.85, "direct_absorption_at_589_nm_per_μm": 0, "efficiency_of_an_ideal_solar_cell_0.5_μm_thick_by_direct_absorption_percent": 0.0}, "structure": {"cell": {"a": 6.61, "c": 9.238}, "sites": [["Cd", "1a", 0, 0, 0], ["Al", "2d", "1/3", "2/3", 0.2645], ["Br", "6g", -0.0035, 0.3385, 0.177], ["Cl", "2d", "1/3", "2/3", 0.4903]], "relaxed_in": "r²SCAN+rVV10", "starting_structure": "a calculated one from the Alexandria database"}, "ground_state": {"method": "r²SCAN+rVV10", "program": "dft", "energy_above_hull_meV_per_atom": 50, "magnetic_order": "none"}, "notes_on_the_results": {"notes": ["Every transition is moved up by 0.66 eV, which makes the least direct gap 4.35 eV, as in HSE06. That is also its band gap.", "The transition across r²SCAN+rVV10's least direct gap, at Γ, is weak: its Kane energy 2|p|²/m is 0.07 eV, as a mean over polarisations (0.10 across c and 0.00 along c). That is summed over the 4 transitions within about 0.03 eV of the lowest. The first transition at that point whose mean Kane energy is 1 eV or more lies 0.25 eV higher.", "Some polarisation reaches 1 per μm at 4.60 eV, and at 4.71 eV all of them do, a spread of 0.11 eV. By axis, it is first reached at 4.60 eV across c and 4.71 eV along c.", "Up to 11 eV, the mean ε₂, smoothed by 0.1 eV, has peaks of 1.7 at 5.0 eV, 4.5 at 7.7 eV, 4.9 at 9.2 eV and 4.3 at 10.3 eV.", "Spin–orbit coupling, which is left out, narrows the band gap by 0.10 eV, and may move the onsets by as much."]}, "run_times": {"this_property": ["HSE06 single point with band energies (11 atoms, 18 k-points, bands at 4 k-points): 16 s on 16 vCPUs (AMD EPYC).", "r²SCAN+rVV10 single point with independent-particle optics (11 atoms, 48 k-points, 102 bands, k·p interpolation between the k-points): 60 s on 4 vCPUs (Intel Xeon).", "r²SCAN+rVV10 single point with independent-particle optics (11 atoms, 48 k-points, 1 k-point for the optics, 30 empty bands): 30 s on 4 vCPUs (Intel Xeon).", "Together these used 10 vCPU-minutes."]}}